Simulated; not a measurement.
{"what": "The least recoil energy that knocks O off a surface, as in sputtering and in the ion step of plasma atomic layer etching", "surface": "bare Al(100), then modified (added O: 1 in the cell, or 0.8 per nm²)", "kick": "It's given to the O atom, along the outward normal.", "series": "Other records change the material, its ending, the modifier, its coverage, the kicked atoms or the angle.", "method": "Born–Oppenheimer molecular dynamics in plane-wave PAW DFT, with r²SCAN in VASP, a cutoff of 400 eV and no dipole correction. It has a shifted 2×2 mesh, Gaussian smearing of 0.2 eV, whose free energy it follows, and the PAW files Al and O.", "search": "The kicked atoms are given one common velocity, and the rest start still, at 0 K. Velocity Verlet moves them on VASP's forces, with no thermostat and a time step that keeps each move under about 0.1 Å. As bonds stretch, the electrons are solved again from spin-polarised starts, and a lower state is taken. A trial near the threshold then goes back to about where that state became the lower. The energy that it still gains is added to the outward motion of the kicked atoms and their ligands. A trial ends once the leading atom has turned back, or has come clear, with whatever it carries, by 2.5 Å more than the covalent radii's sum and at least 4 Å, or by 0.8 Å less once it's over the whole slab and pulled by under 0.2 eV/Å. One that does neither in 1.6 ps or 700 steps, or that nears the slab's next image, counts as not leaving. One that is clear counts as leaving if it has energy to spare. That is its kinetic energy along the normal, less the binding that remains and the numerical drift of the total energy, of which a hot molecule, or one with atoms that weren't kicked, is charged only its rise's share. The binding comes from the slab and the fragment calculated apart, each neutral and as it stands. Kicks are tried until one that takes it off and one that doesn't lie within 6%. That assumes that a stronger kick never does less, which can fail where the atom runs into others or can take them with it. Where that seemed likely, a weaker kick was tried too.", "limits": "This is one site and one direction, and counts only the first flight. What leaves is taken to be neutral, and the electrons stay in their lowest state that was found. Their total spin is free to change, which a real flight may be too quick for, and would then cost more. There are no vibrations, which would spread the threshold, and no spin–orbit coupling, which would lower it for a heavy open-shell atom. It isn't the ion energy at which sputtering begins, since an ion passes on only part of its energy, and that has to be turned outwards.", "check_against_measurements": "Three thresholds in r²SCAN were checked against electron-beam damage. A threshold's largest part is the energy to free an atom, which was checked by 24 elements' cohesive energies, without zero-point or spin–orbit terms. In r²SCAN those are a mean of 0.36 eV (6%) off, and the differences between elements 0.51 eV (25%), of which 94% have the right sign. The three thresholds meet the marks that were set beforehand, but those differences miss theirs, of 20%, so a comparison between elemental solids is rough. Its bonds to other elements weren't checked.", "slab": "Al₈₀O, over 127 Å². The slab was cut from the bulk crystal, with 5 atomic layers. The lowest 2 are held at the bulk's places. The modified layer is the lowest, in r²SCAN+rVV10 in our DFT code, of those that learned potentials proposed after 4,913 trial structures. A plasma leaves a layer that is less ordered, and often thicker. Its lattice is r²SCAN+rVV10's, from our DFT code. Its free atoms were relaxed in r²SCAN in VASP, to a largest force of 0.04 eV/Å.", "threshold_in_r²SCAN": {"eV": 8.8, "between_eV": [8.653, 9.129], "found": "where the spare energy vanishes, by interpolation", "the_O_leaves_just_above_it_as": "O", "ratio_to_the_frozen_removal_energy": 1.18}, "the_kicked_atoms": {"about": "In r²SCAN, before the kick. Bonds are judged by distance, up to 1.25 times the covalent radii's sum, but none is counted between a compound's cations, and only one for an H on a non-metal. Bader's charges scatter by about 0.1 e between like atoms.", "kicked_mass_Da": 16.0, "depth_of_the_O_under_the_highest_atom_Å": 0.0, "bonds_to_the_rest_Å": {"O–Al": [1.83, 1.83, 1.91]}, "Bader_charges_e": {"the_kicked_O": -1.76, "mean_of_the_atoms_that_hold_it": {"Al": 0.7}}}, "frozen_removal_energy": {"about": "The energy to take the kicked atoms far away with every atom frozen, theirs and the slab's, as single points on the r²SCAN structure. The slab and the free atoms are each neutral, and each the lowest that a few starting spins led to. The other methods start from r²SCAN's electronic states, and only rVV10 has long-range dispersion. Nothing relaxes, so it's more than a desorption energy.", "eV": {"r²SCAN": 7.44, "r²SCAN+rVV10": 7.51, "PBEsol": 7.79, "RPBE": 6.87}, "the_methods": "agree that it costs energy", "spread_eV": 0.92, "spread_%_of_r²SCAN's": 12.4, "moments_in_r²SCAN_μB": {"free O": 2, "the slab that is left": 0.0}}, "trials_in_r²SCAN": [{"kick_eV": 8.653, "outcome": "O comes clear, but would fall back", "after_fs": 116, "steps_calculated": 57, "highest_rise_Å": 4.14, "kinetic_energy_along_the_normal_eV": 0.11, "binding_that_remains_eV": 0.3, "spare_eV": -0.27, "gained_by_changes_of_spin_state_eV": 0.02, "drift_of_the_total_energy_%_of_the_kick": 0.9}, {"kick_eV": 9.129, "outcome": "O leaves", "after_fs": 74, "steps_calculated": 47, "highest_rise_Å": 3.96, "kinetic_energy_along_the_normal_eV": 0.93, "binding_that_remains_eV": 0.29, "spare_eV": 0.58, "gained_by_changes_of_spin_state_eV": 0.03, "drift_of_the_total_energy_%_of_the_kick": 0.6}, {"kick_eV": 10.72, "outcome": "O leaves", "after_fs": 47, "steps_calculated": 42, "highest_rise_Å": 3.56, "kinetic_energy_along_the_normal_eV": 2.97, "binding_that_remains_eV": 0.29, "spare_eV": 2.62, "gained_by_changes_of_spin_state_eV": 0.03, "drift_of_the_total_energy_%_of_the_kick": 0.6}], "the_slowest_flight_that_left": {"about": "In r²SCAN, after the kick of 9.129 eV. The rise, the kinetic energy and the pull are along the normal, for the centre of mass of the kicked atoms with any ligands that hung on them, less any that have broken away. Their moment is that within the PAW spheres, which hold only part of it.", "columns": ["fs", "rise_Å", "kinetic_energy_eV", "the_cell's_potential_energy_eV", "pull_back_eV_per_Å", "moment_μB"], "rows": [[5.24, 0.54, 8.0, 1.11, 3.81, 0.0], [11.12, 1.07, 5.58, 3.44, 4.88, 0.0], [17.1, 1.51, 3.61, 5.21, 3.57, 0.68], [26.12, 2.04, 2.33, 6.27, 1.57, 1.05], [36.97, 2.56, 1.67, 6.87, 1.01, 1.18], [47.34, 3.0, 1.32, 7.3, 0.62, 1.25], [61.21, 3.52, 1.06, 7.68, 0.39, 1.3]], "hardest_pull_eV_per_Å": 4.88, "at_a_rise_of_Å": 0.98, "as_O_comes_clear": {"angle_from_the_normal_deg": 15, "kinetic_energy_of_its_sideways_motion_eV": 0.06, "kinetic_energy_of_the_slab_eV": 0.38, "largest_move_of_an_atom_of_the_slab_Å": 0.68}}, "least_energy_of_a_particle_that_could_give_the_kick": {"about": "By the kinematics of one elastic head-on collision, from the r²SCAN threshold. They hold only for one direct hit from behind the atom, as by an electron that has crossed a thin foil, and aren't thresholds for a plasma's ions.", "an_ion_eV": {"He": 13.8, "Ne": 8.92, "Ar": 10.8, "Kr": 16.4, "Xe": 22.7}, "an_electron_keV": 60.6}, "tests_of_the_method": {"The frozen removal energy in r²SCAN on a Γ-centred 3×3 mesh": {"eV": 7.46, "difference_eV": 0.02, "difference_%": 0.3}}, "structure": {"about": "In Å, with atoms counted from 0.", "cell": [[11.281, 0.0, 0.0], [0.0, 11.281, 0.0], [0.0, 0.0, 23.0]], "symbols": ["Al", "Al", "Al", "Al", "Al", "Al", "Al", "Al", "Al", "Al", "Al", "Al", "Al", "Al", "Al", "Al", "Al", "Al", "Al", "Al", "Al", "Al", "Al", "Al", "Al", "Al", "Al", "Al", "Al", "Al", "Al", "Al", "Al", "Al", "Al", "Al", "Al", "Al", "Al", "Al", "Al", "Al", "Al", "Al", "Al", "Al", "Al", "Al", "Al", "Al", "Al", "Al", "Al", "Al", "Al", "Al", "Al", "Al", "Al", "Al", "Al", "Al", "Al", "Al", "Al", "Al", "Al", "Al", "Al", "Al", "Al", "Al", "Al", "Al", "Al", "Al", "Al", "Al", "Al", "Al", "O"], "positions": [[1.41, 1.41, 2.0], [1.41, 4.23, 2.0], [1.41, 7.051, 2.0], [1.41, 9.871, 2.0], [4.23, 1.41, 2.0], [4.23, 4.23, 2.0], [4.23, 7.051, 2.0], [4.23, 9.871, 2.0], [7.051, 1.41, 2.0], [7.051, 4.23, 2.0], [7.051, 7.051, 2.0], [7.051, 9.871, 2.0], [9.871, 1.41, 2.0], [9.871, 4.23, 2.0], [9.871, 7.051, 2.0], [9.871, 9.871, 2.0], [2.82, 2.82, 3.994], [2.82, 5.64, 3.994], [2.82, 8.461, 3.994], [2.82, 0.0, 3.994], [5.64, 2.82, 3.994], [5.64, 5.64, 3.994], [5.64, 8.461, 3.994], [5.64, 0.0, 3.994], [8.461, 2.82, 3.994], [8.461, 5.64, 3.994], [8.461, 8.461, 3.994], [8.461, 0.0, 3.994], [0.0, 2.82, 3.994], [0.0, 5.64, 3.994], [0.0, 8.461, 3.994], [0.0, 0.0, 3.994], [4.249, 4.23, 6.066], [4.241, 7.05, 6.083], [4.256, 9.871, 6.104], [4.24, 1.411, 6.084], [7.062, 4.231, 6.121], [7.045, 7.054, 6.133], [7.061, 9.871, 6.12], [7.044, 1.407, 6.133], [9.861, 4.23, 6.087], [9.854, 7.045, 6.097], [9.842, 9.87, 6.085], [9.853, 1.415, 6.097], [1.409, 4.231, 6.036], [1.404, 7.047, 6.047], [1.398, 9.871, 6.05], [1.403, 1.414, 6.047], [5.635, 5.638, 8.176], [5.632, 8.464, 8.189], [5.631, -0.004, 8.189], [5.634, 2.822, 8.175], [8.475, 5.652, 8.187], [8.468, 8.469, 8.195], [8.467, -0.01, 8.194], [8.474, 2.808, 8.186], [0.02, 5.627, 8.085], [0.009, 8.458, 8.096], [0.008, 0.003, 8.096], [0.019, 2.833, 8.084], [2.812, 5.639, 8.046], [2.797, 8.462, 8.075], [2.797, 0.001, 8.076], [2.81, 2.823, 8.047], [7.071, 7.054, 10.229], [7.047, 9.87, 10.226], [7.07, 1.406, 10.228], [6.924, 4.23, 10.262], [10.075, 7.049, 10.207], [10.069, 9.871, 10.219], [10.071, 1.412, 10.205], [9.95, 4.229, 10.149], [1.379, 5.786, 10.456], [1.436, 8.497, 10.503], [1.434, -0.02, 10.503], [1.37, 2.69, 10.457], [4.055, 7.067, 10.156], [4.046, 9.873, 10.192], [4.053, 1.398, 10.156], [3.861, 4.232, 10.284], [2.12, 4.235, 11.075]], "held_atoms": [0, 1, 2, 3, 4, 5, 6, 7, 8, 9, 10, 11, 12, 13, 14, 15, 16, 17, 18, 19, 20, 21, 22, 23, 24, 25, 26, 27, 28, 29, 30, 31], "kicked_atoms": [80], "direction_of_the_kick": [0, 0, 1], "moves_of_over_0.2_Å_by_the_end_of_the_trial_at_9.129_eV": {"Al 72": [0.1, -0.24, 0.63], "Al 75": [0.11, 0.24, 0.63], "O 80": [-0.46, -0.01, 3.96]}}, "run_times": ["r²SCAN relaxation in VASP (81 atoms): 1,425 s on 32 vCPUs (AMD EPYC).", "single point in VASP (r²SCAN), 7 runs (80 to 81 atoms): 181 to 776 s each on 32 vCPUs (AMD EPYC, Intel Xeon).", "single points of a free atom or molecule in VASP, in several spin states (r²SCAN) (1 atoms): 37 s on 16 vCPUs (AMD EPYC).", "a leg of a r²SCAN trajectory in VASP, 5 runs (81 atoms): 3,682 to 6,933 s each on 32 vCPUs (AMD EPYC, Intel Xeon).", "single points in VASP (r²SCAN, r²SCAN+rVV10, PBEsol, RPBE), 2 runs (80 to 81 atoms): 335 to 427 s each on 32 vCPUs (AMD EPYC).", "single points of a free atom or molecule in VASP, in several spin states (r²SCAN, r²SCAN+rVV10, PBEsol, RPBE) (1 atoms): 45 s on 16 vCPUs (AMD EPYC).", "r²SCAN single point in VASP, with Bader's charges by critic2 (81 atoms): 239 s on 32 vCPUs (Intel Xeon)."]}